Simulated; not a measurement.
{"film": "Ir", "face": "Ir(111)", "precursor": "Ir(Me-amd)(CO)2", "co_reactants": ["O3"], "abbreviations": {"HMe-amd": "N,N'-dimethylacetamidine, C4H10N2", "Me-amd": "N,N'-dimethylacetamidinate, C4H9N2"}, "about": "A calculated cycle of thermal atomic layer deposition (ALD), in growth on one face of the film itself, so it says nothing of nucleation on another material. Its values are calculated, and use a measurement only where they say so. The precursor and the process may never have been tried, and volatility wasn't calculated. * marks an adsorbed species, (g) a gas and (s) a solid. Formulas show which atoms are joined, and no multiple bonds.", "caveat": "In rev-vdW-DF2's tests of this slab with Cl, CO and an adatom, a finer k-mesh than the energies' moved an energy of adsorption by up to 0.02 eV (1.0%), a wider cell (where the site was the same) by 0.05 eV (2.3%), and more held layers by 0.06 eV (2.9%), where the percentages are of those energies' mean size.", "series": ["Thermal ALD on Ir(111) with O3, in which the metal's precursor changes", "Thermal ALD on Ir(111) from Ir(Me-amd)(CO)2, in which the co-reactant changes", "Thermal ALD from Ir(Me-amd)(CO)2 and O3, in which the film or its face changes"], "conditions": "Ir(Me-amd)(CO)2 at 10 Pa for 2 s, then O3 at 100 Pa for 10 s, each followed by 5 s in vacuum.", "method": {"slab": "The slab was cut from the crystal at rev-vdW-DF2's lattice (a = 3.859 Å), and is 11.1 Å thick, with its lowest 67% of atoms held.", "dft": "Plane-wave PAW DFT in our DFT code. Each adsorbed fragment and each step was calculated alone on a slab about 11 to 14 Å wide. Learned potentials proposed poses and paths, and rev-vdW-DF2 gave the structures and the adsorbates' harmonic vibrations. r²SCAN+rVV10, optB88-vdW and RPBE are single points on those. optB88-vdW is close kin to rev-vdW-DF2, so their agreement shows little. RPBE has no dispersion, and can leave a molecule unbound on those structures, which acts as a false barrier to its landing, so its kinetics means little for bulky precursors.", "network": "The steps were listed by rule: the loss of each ligand, the scissions of small fragments, chosen transfers of H and of ligands, and the ways to volatile products. A step outside that list may be faster. A metal complex or silane that any of our cycles doses is taken only in the pose in which it lands, even where a step makes it on the face. Some have a form that is lower by 0.2 to about 2 eV, so such a step can be far too slow. A larger ligand breaks down only by the one or two routes that a rough search with the learned potential PET-MAD found easiest, and takes H in one order. That choice matters: for one Ru precursor, adding other cycles' carbon fragments cut the growth 7 to 600 times, and the precursor's own deposition thousands of times.", "rates": "Harmonic transition-state theory, on the adsorbates' own modes less a saddle's lowest, with those under 50 cm⁻¹ raised to that, and ideal gases with their full entropy. There's no tunnelling, and equivalent paths count once. Diffusion and a molecule's landing in its adsorbed state are assumed to have no barrier. An atom joins or leaves a solid, with no barrier, as a bare adatom. On a flat face a lone one usually lies well above the solid, so the last ligand may leave more easily at a real step or island. A metal atom can also do so with one of the face's O, as at a kink, and in a further run with one halogen. Either can give etching, which may or may not be real. Where DFT's layers of a compound film's own elements, or of Al or Zn, gather into islands, atoms also pass straight between those and the solids, which can speed etching as well as growth, though a step's values are a lone adatom's. Other atoms first have to leave theirs.", "simulation": "Our own mean-field rate equations, with 15 sites a nm² and nothing fitted to measurements, ran from the clean face for up to 100 cycles. Residues can go on building up for thousands, so even a growth that isn't marked as still changing may later fall, or stop. By-products never return, one with a metal, Si or B but no C or H leaves no faster than its vapour pressure in that functional allows (where it isn't also a reactant, and the calculated solids and 100 Pa of O2 can make it up; RPBE's is often many powers of ten above the others', and can give false etching), and the face keeps its structure. In a cycle, residues stay on top and block the face, and a solid that their chemical potentials favour is only noted. The precursor was also run by itself, on the steps that all its cycles on this face share, and once more with its metal's carbides, nitrides, oxides and phosphides free to grow and one atomic layer of the film within reach. Any carbon of its own can also become graphite, with no barrier, in a third such run, and in no other. In those three its own O, and its N except on a nitride, are crowded as its other fragments are. No other solid has a surface of its own, so the model can miss the growth of an oxide that ends a real window. The cycles ended sooner only where they repeated exactly, or were very slow to integrate. Any others are marked as still changing if their deposit varied by over 5% plus 0.005 atoms a nm² in the last 30, unless they swing. A swing's mean can depend on the time steps. Bare foreign adatoms that are under 1e-20 a site name no solid, unless the face also holds islands of them, or bare carbon chains.", "crowding": "A fragment's binding weakens as in DFT's layers of it, or of one with the same two or more atoms other than H, and steeply beyond the densest, which a small cell can make too sharp for a large ligand. Any other, and NH3, is raised by the layer's spreading pressure times its van der Waals footprint, and if it's volatile by at most its binding. Any attraction in DFT's layers is left out, unless single atoms gather into islands. A gas with a calculated vapour pressure counts as volatile above 1e-4 Pa, a sharp switch that can itself start or stop the growth. Only this cycle's own layers lend their curves, so another cycle on this face may crowd the same fragment differently. A molecule that may lie on top of the layer takes almost no room, so one that evaporates slowly can pile up past a layer. A metal complex's saddle is raised as its reactants are, and any other by the mean of its two sides. There are no hydrogen bonds between unlike species, so NH3 and H2O are hindered too much. In 5678 of our rev-vdW-DF2 calculations of a fragment or a saddle in a layer of another, made after this rule was chosen, the mean rise was 0.52 eV, and 0.80 eV by this rule, whose mean error was 0.50 eV (77% of the rises' mean size). 40% of those layers were of O, CO, Cl or F, and 75% on pure metals. A full layer can jam, since a step's products need their whole size in it, which can give a false lack of growth. Growth can be very sensitive to those sizes: making one residue 7% smaller cut one cycle's a hundredfold, and giving fragments that differ only in H their own sizes, in place of one, moved some onsets by over 200 K, in several functionals alike. The model also assumes that H crowds only H, that bare metal atoms crowd only each other, that a co-reactant's own O, N, halogen, Si, B, Al or Zn species crowd only each other (but for O beside a halide or oxide precursor), and that all the rest crowd each other. In DFT's layers those groups do crowd each other. The assumption stands in for a real layer's defects and for reactions on top of it, so the groups' amounts can add up to more than a real face holds. One further run has a single group. Where a layer was calculated in two cells, and its lone fragment binds more strongly in the wider one than in the narrower, that gain is left out, as is any smaller repulsion."}, "checks_against_measurements": ["This model missed our pass mark against published processes (70% of each outcome right, and temperatures within 50 K, better than guessing their median and 75% in order). So did an earlier version, whose cases guided its changes. It ran at its own doses, on flat faces, and is fitted to no case, but wasn't built blind to any. Growth counted, self-limited or not, at any temperature that the paper tried, unless one foreign solid stayed favoured. The figures are rev-vdW-DF2's. Its new cases are too few for a pass. Of 6 processes that grew the metal, it grew it in 3, but all of those are just old cases with one more dose. In 6 that grew an oxide or a nitride, it grew no metal, but nothing else either. For 7 precursors, its temperatures of decomposition were a mean 219 K from the published ones (42% of the absolute temperature; +162 K with its sign), or 120 K (23%; +40 K) if their carbon can become graphite, against 85 K for guessing their median. Many of the published ones are only upper bounds, and one is disputed. On the old cases, which are no test of the changes, it grew the metal in 19 of the 24 that did (RPBE in 4, and rev-vdW-DF2 in 2 if every adsorbate crowds every other), and wrongly in 3 of the 11 that didn't. It was off by 78 K (16%; +58 K) in 18 lowest reported temperatures of growth, against 47 K for guessing, and by 267 K (50%; +255 K) in 8 of decomposition, or 126 K (24%; +37 K) with graphite, against 86 K. Temperatures outside 50 to 650 °C count as those ends, and without graphite 9 of the 15 precursors didn't decompose below 650 °C. Most of the processes that grew the metal burn the ligands of Ru, Rh or Ir, and none confirms the model's growth from a chloride, or of a silicide or an aluminide.", "Against the tabulated enthalpies of 26 whole reactions of 12 precursors (halides, carbonyls and RuO₄), for each molecule of precursor, the mean absolute error was 1.57 eV (47% of the mean size) in rev-vdW-DF2, 1.59 (47%) in r²SCAN+rVV10, 1.94 (57%) in optB88-vdW and 1.76 (52%) in RPBE. Every one was too far uphill in every method, so the methods' spread doesn't show this error. VASP repeated three of them in all but RPBE, and was a further 0.05 to 0.36 eV uphill (2% to 13% of the error). In rev-vdW-DF2, 93 differences between them of over 0.3 eV (5.1 on average) were 15% off, and 95% had the right sign. So rev-vdW-DF2 missed our pass mark (0.5 eV and 15%). For 3 that burn two precursors' ligands, the mean absolute error was 5.53 eV (8.9% of the mean size) in rev-vdW-DF2, 4.46 (7.1%) in r²SCAN+rVV10, 5.67 (9.1%) in optB88-vdW and 4.88 (7.8%) in RPBE. So rev-vdW-DF2 missed our pass mark (the same).", "Against 15 barriers of small molecules on Ru, Rh, Ir and NiAl, derived from measurements (three are those of functionals that match molecular beams, one of them RPBE), the mean absolute error was 0.41 eV (46% of the mean size) in rev-vdW-DF2, 0.50 (55%) in r²SCAN+rVV10, 0.35 (39%) in optB88-vdW and 0.16 (18%) in RPBE. On average rev-vdW-DF2 put the 7 from the gas 0.56 eV (77%) too low, the 5 splittings on the surface 0.29 eV (31%) too low and the 3 recombinations 0.28 eV (22%) too high. In rev-vdW-DF2, 29 differences between them of over 0.2 eV (0.87 on average) were 58% off, and 86% had the right sign. So rev-vdW-DF2 missed our pass mark (0.2 eV and 25%, with differences under 50% off and 85% right in sign). RPBE met it. Trends between faces are barely tested. No measured case had a halogen, a precursor or a large ligand, or was on Mo or a silicide.", "Against 9 binding energies of H, O and small molecules on Ru, Rh and Ir, derived from measurements, the mean absolute error was 0.33 eV (29% of the mean size) in rev-vdW-DF2, 0.49 (43%) in r²SCAN+rVV10, 0.33 (29%) in optB88-vdW and 0.29 (25%) in RPBE. In rev-vdW-DF2, all of them were too strong. RPBE's error is mostly that of NH₃ and two alkanes, which it binds too weakly or not at all. In rev-vdW-DF2, 7 differences between them of over 0.2 eV (0.61 on average) were 25% off, and 100% had the right sign. So rev-vdW-DF2 missed our pass mark (0.2 eV and 25%, with differences under 50% off and 85% right in sign). Trends between faces are barely tested. No measured case had a halogen, a precursor or a large ligand, or was on Mo or a compound."], "this_network": {"fragments": 102, "steps": {"with a saddle": 186, "with no saddle on their lowest proposed path": 2, "with an estimated top": 2, "left out for want of a value": 1}, "layers": 17, "left_out": ["CH3CH* + O* → CH3C* + OH*"]}, "how_steps_are_given": "Each functional's list is the reaction energy and the barrier (electronic, in eV), and log10 of the rate constant per second at 200, 300 and 400 °C. All are for the bare face, and count from reactants that lie apart, so crowding changes them. A rate is the constant times each reactant's coverage, and a landing's is for one site at its dose's pressure. The bonds and the prefactor are rev-vdW-DF2's, and the prefactor goes with the electronic barrier at 300 °C. The lists of fastest steps rank only scissions, chosen transfers and desorption, and not additions or most other reverse steps, which may be faster.", "cycle": {"simulation": "rev-vdW-DF2's at 250 °C", "outcome": "self-limited growth", "its last cycle's balance for each Ir atom, to two figures, without traces but with side reactions, which an endless supply of gas can make huge": "Ir(Me-amd)(CO)2(g) + 100000 O3(g) → Ir(s) + 0.34 CH3NC(CH3)NCH2(g) + 0.65 CH3CN(g) + CO2(g) + 0.66 HCN(g) + 1.7 CO(g) + 1.6 H2(g) + 150000 O2(g) + 0.26 H2O(g)", "doubt": "For its gases to leave at 250 °C, the model's crowding has to weaken their binding: CH3NC(CH3)NCH2's by at least 1.1 eV. On a real face they may stay, or react in another way.", "route": "One closed route along that cycle's net flows, for one unit of Ir. Others run beside it, so its net reaction needn't be the balance. On balance this route takes up no O3.", "net": {"reaction": "Ir(Me-amd)(CO)2(g) → Ir(s) + CH3NC(CH3)NCH2(g) + 2 CO(g) + 1/2 H2(g)", "electronic energy, and free energy at 200, 300 and 400 °C with each gas at 1 bar, in eV": {"rev-vdW-DF2": [2.55, 0.64, 0.3, -0.04], "r²SCAN+rVV10": [2.72, 0.8, 0.46, 0.12], "optB88-vdW": [2.55, 0.63, 0.29, -0.05], "RPBE": [2.53, 0.61, 0.27, -0.07]}, "agreement": "The functionals agree on the sign at 300 °C, where they differ by up to 0.19 eV, or 58% of its mean size.", "by_other_methods": {"about": "Enthalpy at 298 K, partly from measurement. The gases and the solid's free atoms are in each method, in Gaussians, with rev-vdW-DF2's vibrations. The atoms condense by their elements' measured enthalpies of sublimation (CRC Handbook, 2000), and a compound forms from its elements in rev-vdW-DF2. It has no spin–orbit coupling, whose lowering of a heavy atom would put deposition further downhill. No rate or simulation uses it. Against the tabulated enthalpies of 12 reductions of gaseous halides and oxides by H₂, the mean absolute error was 0.46 eV (20% of the mean size) in ωB97M-V, 0.55 (23%) in ωB97M(2) and 0.35 (15%) in CCSD(T). So ωB97M-V missed our pass mark (0.5 eV and 15%). On the 26 reactions by which the slabs' methods were checked, the mean absolute error was 0.72 eV (21% of the mean size) in ωB97M-V, 0.85 (25%) in ωB97M(2) and 0.32 (9.4%) in CCSD(T). On the 3 that burn ligands, the mean absolute error was 1.68 eV (2.7% of the mean size) in ωB97M-V, 1.68 (2.7%) in ωB97M(2) and 0.32 (2.1%) in CCSD(T) (on the 1 that gave a value). No scored case had Rh or Ir.", "enthalpy_at_25_°C_eV": {"CCSD(T)": 2.01, "ωB97M-V": 1.7, "ωB97M(2)": 2.52}}}, "doses": [{"dose": "Ir(Me-amd)(CO)2", "sum": "Ir(Me-amd)(CO)2(g) → Ir(s) + CH3NC(CH3)NCH2(g) + 2 CO(g) + 1/2 H2(g)", "steps": [{"step": "Ir(Me-amd)(CO)2(g) → Ir(Me-amd)(CO)2*", "rev-vdW-DF2": [-3.39, 0.0, 3.6, 3.6, 3.6], "r²SCAN+rVV10": [-3.96, 0.0, 3.6, 3.6, 3.6], "optB88-vdW": [-3.36, 0.0, 3.6, 3.6, 3.6], "RPBE": [-1.46, 0.0, 3.6, 3.6, 3.6]}, {"step": "Ir(Me-amd)(CO)2* → Ir(CH3NC(CH3)NCH2)(CO)2* + H*", "rev-vdW-DF2": [-0.35, 0.47, 6.1, 6.7, 7.1], "r²SCAN+rVV10": [-0.49, 0.4, 6.9, 7.3, 7.6], "optB88-vdW": [-0.21, 0.52, 5.6, 6.3, 6.8], "RPBE": [0.4, 1.27, -2.5, -0.4, 1.1], "bonds_at_the_saddle": "C–H 1.64 Å", "log10_prefactor": 10.8}, {"step": "Ir(CH3NC(CH3)NCH2)(CO)2* → Ir(CO)2* + CH3NC(CH3)NCH2*", "rev-vdW-DF2": [-0.12, 0.28, 9.3, 9.9, 10.2], "r²SCAN+rVV10": [-0.11, 0.29, 9.2, 9.7, 10.1], "optB88-vdW": [-0.2, 0.27, 9.4, 10.0, 10.3], "RPBE": [-0.58, 0.25, 9.6, 10.1, 10.5], "bonds_at_the_saddle": "Ir–C 2.21 Å", "log10_prefactor": 12.3}, {"step": "CH3NC(CH3)NCH2* → CH3NC(CH3)NCH2(g)", "rev-vdW-DF2": [3.32, 3.32, -14.9, -9.0, -4.8], "r²SCAN+rVV10": [3.77, 3.77, -19.8, -13.0, -8.2], "optB88-vdW": [3.23, 3.23, -13.9, -8.1, -4.1], "RPBE": [1.62, 1.62, 3.2, 6.0, 8.0], "log10_prefactor": 20.2}, {"step": "Ir(CO)2* → Ir(CO)* + CO*", "rev-vdW-DF2": [-0.04, 0.29, 9.3, 9.8, 10.2], "r²SCAN+rVV10": [-0.11, 0.22, 10.0, 10.4, 10.7], "optB88-vdW": [-0.03, 0.3, 9.2, 9.7, 10.1], "RPBE": [0.04, 0.43, 7.8, 8.6, 9.2], "bonds_at_the_saddle": "Ir–C 2.98 Å", "log10_prefactor": 12.4}, {"step": "Ir(CO)* → Ir* + CO*", "rev-vdW-DF2": [0.11, 0.48, 7.4, 8.2, 8.8], "r²SCAN+rVV10": [0.08, 0.45, 7.6, 8.4, 9.0], "optB88-vdW": [0.12, 0.52, 6.9, 7.9, 8.5], "RPBE": [0.26, 0.73, 4.7, 6.0, 7.0], "bonds_at_the_saddle": "Ir–C 2.27 Å", "log10_prefactor": 12.4}, {"step": "CO* → CO(g)", "times": "2", "rev-vdW-DF2": [2.18, 2.18, -6.5, -2.7, 0.0], "r²SCAN+rVV10": [2.43, 2.43, -9.2, -4.8, -1.8], "optB88-vdW": [2.13, 2.13, -6.0, -2.3, 0.4], "RPBE": [1.8, 1.8, -2.5, 0.7, 2.9], "log10_prefactor": 16.5}, {"step": "2 H* → H2*", "times": "1/2", "rev-vdW-DF2": [0.96, 1.01, 4.0, 6.0, 7.3], "r²SCAN+rVV10": [1.18, 1.19, 2.2, 4.4, 6.0], "optB88-vdW": [0.88, 0.95, 4.7, 6.5, 7.8], "RPBE": [0.77, 0.93, 4.9, 6.7, 7.9], "bonds_at_the_saddle": "H–H 0.76 Å", "log10_prefactor": 14.9}, {"step": "H2* → H2(g)", "times": "1/2", "rev-vdW-DF2": [0.05, 0.05, 11.1, 11.0, 11.0], "r²SCAN+rVV10": [0.06, 0.06, 11.0, 10.9, 10.9], "optB88-vdW": [0.06, 0.06, 11.0, 10.9, 10.9], "RPBE": [-0.02, 0.0, 11.8, 11.6, 11.5], "log10_prefactor": 11.4}, {"step": "Ir* → Ir(s)", "reaction_energy_eV": {"rev-vdW-DF2": -1.83, "r²SCAN+rVV10": -1.93, "optB88-vdW": -1.73, "RPBE": -1.72}}]}]}, "competing_reactions": {"fastest_steps_of_each_reactant_and_ligand": {"Ir(Me-amd)(CO)2*": [{"step": "Ir(Me-amd)(CO)2* → Ir(Me-amd)(CO)* + CO*", "rev-vdW-DF2": [-0.36, 0.07, 8.9, 9.0, 9.0], "r²SCAN+rVV10": [-0.52, 0.0, 10.0, 9.9, 9.8], "optB88-vdW": [-0.37, 0.14, 8.1, 8.3, 8.4], "RPBE": [0.11, 0.82, 0.9, 2.3, 3.4], "bonds_at_the_saddle": "Ir–C 2.39 Å", "log10_prefactor": 9.5}, {"step": "Ir(Me-amd)(CO)2* → Ir(CO)2* + Me-amd*", "note": "Its top is the highest of several saddles.", "rev-vdW-DF2": [-0.12, 0.31, 7.0, 7.6, 8.0], "r²SCAN+rVV10": [-0.17, 0.24, 7.7, 8.2, 8.5], "optB88-vdW": [-0.16, 0.33, 6.8, 7.4, 7.9], "RPBE": [-0.07, 0.81, 1.7, 3.2, 4.3], "bonds_at_the_saddle": "Ir–N 2.21 Å", "log10_prefactor": 10.3}, {"step": "Ir(Me-amd)(CO)2* → Ir(CH3NC(CH3)NCH2)(CO)2* + H*", "values": "as above"}, {"step": "Ir(Me-amd)(CO)2* → Ir(Me-amd)(CO)2(g)", "rev-vdW-DF2": [3.39, 3.39, -16.7, -10.5, -6.2], "r²SCAN+rVV10": [3.96, 3.96, -22.7, -15.5, -10.4], "optB88-vdW": [3.36, 3.36, -16.3, -10.2, -6.0], "RPBE": [1.46, 1.46, 3.9, 6.5, 8.3], "log10_prefactor": 19.3}], "O3*": [{"step": "O3* → O2* + O*", "note": "Its lowest proposed path had no saddle. Any further barrier is the height of a pose on that path over the lowest one.", "rev-vdW-DF2": [-2.21, 0.0, 12.6, 12.5, 12.5], "r²SCAN+rVV10": [-2.34, 0.0, 12.9, 12.9, 12.8], "optB88-vdW": [-2.23, 0.0, 12.8, 12.8, 12.7], "RPBE": [-2.12, 0.04, 12.0, 12.1, 12.1], "log10_prefactor": 12.5}, {"step": "O3* → O3(g)", "rev-vdW-DF2": [2.67, 2.67, -11.4, -6.6, -3.2], "r²SCAN+rVV10": [3.07, 3.07, -15.6, -10.0, -6.2], "optB88-vdW": [2.73, 2.73, -12.0, -7.1, -3.6], "RPBE": [1.75, 1.75, -1.5, 1.6, 3.7], "log10_prefactor": 16.9}], "Me-amd*": [{"step": "Me-amd* → CH3NC(CH3)NCH2* + H*", "rev-vdW-DF2": [-0.35, 0.68, 7.0, 8.0, 8.8], "r²SCAN+rVV10": [-0.44, 0.63, 7.5, 8.5, 9.2], "optB88-vdW": [-0.25, 0.82, 5.5, 6.8, 7.7], "RPBE": [-0.11, 0.92, 4.4, 5.9, 7.0], "bonds_at_the_saddle": "C–H 1.41 Å", "log10_prefactor": 14.0}, {"step": "Me-amd* + O* → CH3NC(CH3)NCH2* + OH*", "rev-vdW-DF2": [-0.09, 1.26, 0.3, 2.4, 3.9], "r²SCAN+rVV10": [-0.15, 1.33, -0.5, 1.8, 3.4], "optB88-vdW": [0.0, 1.31, -0.3, 2.0, 3.5], "RPBE": [0.09, 1.38, -1.0, 1.3, 3.0], "bonds_at_the_saddle": "C–H 1.53 Å, H–O 1.10 Å", "log10_prefactor": 13.5}], "CO*": [{"step": "CO* → CO(g)", "values": "as above"}, {"step": "CO* → C* + O*", "rev-vdW-DF2": [1.25, 3.12, -20.5, -14.8, -10.8], "r²SCAN+rVV10": [1.18, 3.24, -21.8, -15.9, -11.8], "optB88-vdW": [1.36, 3.23, -21.7, -15.8, -11.7], "RPBE": [1.66, 3.49, -24.5, -18.1, -13.6], "bonds_at_the_saddle": "C–O 1.82 Å", "log10_prefactor": 12.6}]}, "the_precursor_alone": {"about": "One dose and purge of the precursor on the clean face at 400 °C, in rev-vdW-DF2's simulation.", "gases_given_off_less_taken_up_per_nm2": {"CO(g)": 350, "Ir(Me-amd)(CO)2(g)": -180, "H2(g)": 150, "CH3NC(CH3)NCH2(g)": 140, "HCN(g)": 39, "CH3CN(g)": 38, "C2H2(g)": 16}, "left_on_each_nm2": {"C*": 3.0, "CH*": 1.3, "C2*": 1.0, "CHC*": 0.31}, "one_of_its_routes": "Ir(Me-amd)(CO)2(g) → Ir(s) + CH3NC(CH3)NCH2(g) + 2 CO(g) + 1/2 H2(g)", "steps": [{"step": "Ir(Me-amd)(CO)2(g) → Ir(Me-amd)(CO)2*", "values": "as above"}, {"step": "Ir(Me-amd)(CO)2* → Ir(Me-amd)(CO)* + CO*", "values": "as above"}, {"step": "Ir(Me-amd)(CO)* → Ir(Me-amd)* + CO*", "rev-vdW-DF2": [0.04, 0.57, 8.9, 9.9, 10.7], "r²SCAN+rVV10": [0.1, 0.67, 7.8, 9.1, 10.0], "optB88-vdW": [0.02, 0.54, 9.3, 10.3, 11.0], "RPBE": [-0.7, 0.0, 13.0, 13.1, 13.1], "bonds_at_the_saddle": "Ir–C 2.47 Å", "log10_prefactor": 15.0}, {"step": "Ir(Me-amd)* → Ir* + Me-amd*", "rev-vdW-DF2": [0.26, 0.58, 4.8, 5.9, 6.6], "r²SCAN+rVV10": [0.22, 0.55, 5.0, 6.0, 6.8], "optB88-vdW": [0.27, 0.55, 5.0, 6.0, 6.8], "RPBE": [0.82, 1.25, -2.4, -0.1, 1.6], "bonds_at_the_saddle": "Ir–N 2.60 Å", "log10_prefactor": 10.9}, {"step": "Me-amd* → CH3NC(CH3)NCH2* + H*", "values": "as above"}, {"step": "CH3NC(CH3)NCH2* → CH3NC(CH3)NCH2(g)", "values": "as above"}, {"step": "CO* → CO(g)", "times": "2", "values": "as above"}, {"step": "2 H* → H2*", "times": "1/2", "values": "as above"}, {"step": "H2* → H2(g)", "times": "1/2", "values": "as above"}, {"step": "Ir* → Ir(s)", "values": "as above"}]}, "by_thermodynamics": {"about": "Each reactant's most favourable overall reaction by itself or with the film, whatever its rate, among the calculated solids and this network's gases, by rev-vdW-DF2's free energy at 300 °C.", "Ir(Me-amd)(CO)2": {"reaction": "Ir(Me-amd)(CO)2(g) → Ir(s) + 11/4 C(s) + CO2(g) + N2(g) + 9/4 CH4(g)", "electronic energy, and free energy at 200, 300 and 400 °C with each gas at 1 bar, in eV": {"rev-vdW-DF2": [-2.71, -4.66, -5.02, -5.37], "r²SCAN+rVV10": [-2.84, -4.79, -5.15, -5.5], "optB88-vdW": [-2.67, -4.62, -4.98, -5.33], "RPBE": [-2.54, -4.49, -4.85, -5.2]}, "agreement": "The functionals agree on the sign at 300 °C, where they differ by up to 0.30 eV, or 6% of its mean size."}, "O3": {"reaction": "3/2 Ir(s) + O3(g) → 3/2 IrO2(s)", "electronic energy, and free energy at 200, 300 and 400 °C with each gas at 1 bar, in eV": {"rev-vdW-DF2": [-5.52, -4.38, -4.16, -3.93], "r²SCAN+rVV10": [-6.27, -5.12, -4.9, -4.68], "optB88-vdW": [-5.96, -4.81, -4.59, -4.37], "RPBE": [-4.19, -3.04, -2.82, -2.6]}, "agreement": "The functionals agree on the sign at 300 °C, where they differ by up to 2.08 eV, or 51% of its mean size."}}, "decomposition_in_the_gas": {"method": "Single points in Gaussian bases in our DFT code, on PBE0-D3(BJ) structures, for the single steps that a search with the learned potential OrbMol-v2 found likeliest. Saddles have transition-state theory's rates, and bonds that break without one a ceiling, from rejoining at every collision. The rates are for 10 Pa of the vapour in 100 Pa of N2, and are forward ones alone, so less is lost where the products rejoin. Surfaces, chains and routes of several steps aren't counted, and can be far faster. Against 5 measured rates of silanes' and aluminium alkyls' eliminations at high pressure, the rates were off by a mean factor of 18.1 in ωB97M-V, 19.8 in PBE0-D3(BJ) and 86.0 in r²SCAN-D4. As free-energy barriers, in ωB97M-V, 8 differences between them of over 0.2 eV (0.68 on average) were 29% off, and 100% had the right sign. So ωB97M-V missed our pass mark (tenfold, with differences under 50% off and 85% right in sign). No transition metal's rate was checked, nor the slowing at low pressure. These rates aren't in the simulation.", "Ir(Me-amd)(CO)2": {"fastest_at_400_°C": "Ir(Me-amd)(CO)2 → Ir(Me-amd)(CO) + CO", "log10 of a ceiling on the calculated channels' forward rate per second at 200, 300 and 400 °C": {"ωB97M-V": [-10.6, -5.5, -1.9], "PBE0-D3(BJ)": [-13.8, -8.2, -4.2], "r²SCAN-D4": [-14.9, -9.1, -5.0], "ωB97M(2)": [-12.5, -7.1, -3.3], "CCSD(T)": [-11.4, -6.2, -2.5]}}, "O3": {"fastest_at_400_°C": "O3 → O2 + O", "log10 of a ceiling on the calculated channels' forward rate per second at 200, 300 and 400 °C": {"ωB97M-V": [0.5, 1.8, 2.7], "PBE0-D3(BJ)": [0.5, 1.8, 2.7], "r²SCAN-D4": [-1.4, 0.2, 1.4], "ωB97M(2)": [0.3, 1.6, 2.5], "CCSD(T)": [-1.6, 0.1, 1.3]}}}}, "simulated_growth": {"about": "Simulated every 25 °C. Growth is the metal's atoms a nm² in the last cycle, and counts from 0.15. It's unlimited, as in chemical vapour deposition, if it's over 30 or if a dose of the precursor by itself still deposits over a quarter as much after 200 to 1,900 s of it, on the shared steps, which lack any traps or routes that this cycle's add. That deposit may then still be changing, by tenfold or more. What one reactant deposits otherwise is named at about that share, and etching is a net loss of the metal. Such rates assume an endless supply of gas. Self-limited growth needn't be saturated, since the cycle may clear the residues that stop a reactant by itself. A window is where growth is self-limited, the metal's share of the deposit is within 9 at.% of the film's, the precursor doesn't go on depositing with its residues, and no foreign solid is named. One is named only if it's favoured at the end of every dose (in unlimited growth, of the precursor's), among the elements and the incomplete set of compounds, nearly all binary, that were calculated. The face also has to hold over one atom a nm² of each of its foreign elements, even if only in whole ligands, so a solid may be favoured within a window too. Of several, the one that gains most for each of its atoms is named, though another may be more stable. Wherever growth passed those tests as self-limited, up to five cycles were also run with the precursor's dose 100 times as long, and likewise with that of any co-reactant with Al or Zn. The precursor's part of a deposit is its metal, and that co-reactant's is all the rest. Unless that part was then under 4.5 atoms a nm², or under 7.5 times the usual growth, whole runs followed with the dose 10 and 100 times as long, and one that swings gives its mean. A rise from one length to the next is steep if each usual dose's length adds over 0.15 atoms a nm², and over a quarter of the usual growth. Growth doesn't count as self-limited where that part passes 45 atoms a nm² (80 for the precursor on a metal, with a co-reactant of Si or B, or with one of Al or Zn where the precursor alone deposits under 0.15) with or after a steep rise, even if it then levels off. Where the hundredfold dose gave under 45, but over 13.5 and over 22.5 times the usual growth, a dose 1,000 times as long was run too, which counts only if its own rise is steep. All those runs start from the clean face, which a longer dose can poison sooner, so a rise can be missed. The amounts are given up to 400 °C, and not for the further runs. All four functionals put every checked deposition from a halide, a carbonyl or RuO4 too far uphill, by about half of its enthalpy's mean size, so a lack of growth, or etching, may be false even where they agree.", "doubt": "The precursor's carbon has no sink in the model's main runs, so any that stays shuts the face, and limits the growth by assumption. A lack of deposition by the precursor alone, or a window's upper end, is therefore no sign that it's stable. In the other limit, if its carbon can also become graphite with no barrier, which may be too easy, the precursor alone first goes on depositing at 175 °C in rev-vdW-DF2. Only bare C atoms and chains become graphite, so any other fragments can jam the face, and delay that by over 100 K. IrO2 or IrO3 leaves as fast as its vapour pressure in the model allows at 325 to 350 and 425 to 650 °C in rev-vdW-DF2; 500 to 650 °C in r²SCAN+rVV10; 325 to 650 °C in optB88-vdW. That rate is an upper bound, and the pressure can be several powers of ten off, so any etching, onset or end of growth there is unsure. Up to 400 °C the film is etched as IrO3 in only some functionals (50 to 400 °C in RPBE), so that may be their error. At 50 °C that gas's vapour pressure is about 1e-21 Pa in rev-vdW-DF2, 1e-30 Pa in r²SCAN+rVV10, 1e-22 Pa in optB88-vdW and 1e2 Pa in RPBE. Near or below the simulated amounts of O*, DFT's layers rebuild the face or react, so their saturation is unsure, and a real face may go on reacting. Whether rev-vdW-DF2 has a window rests on which adsorbates are assumed to crowd each other.", "rev-vdW-DF2": {"outcomes": {"50 to 175 °C": "no growth of Ir, with solid IrO2 favoured", "200 to 300 °C": "self-limited growth", "325 to 550 °C": "unlimited growth, with solid C favoured", "575 to 650 °C": "etching"}, "°C": [100, 150, 200, 250, 300, 350, 400], "Ir in a cycle": [0.091, 0.035, 3.2, 9.3, 26, 45, 180], "Ir from the precursor alone, with no sink for its carbon": [0.025, 0.022, 0.056, 0.21, 2.4, 26, 170], "Ir from the precursor alone, if its residues can form solids, and its carbon graphite, with no barrier": [0.025, 0.026, 0.55, 5.0, 35, 300, 1600], "atoms a nm² in a cycle with longer doses of Ir(Me-amd)(CO)2": {"200 °C": {"times as long": [1, 10, 100], "Ir": [3.2, 11, 41]}, "225 °C": {"times as long": [1, 10, 100], "Ir": [6.1, 18, 57]}, "300 °C": {"times as long": [1, 10, 100], "Ir": [26, 50, 230]}}, "still_changing_in_the_last_cycle": "125 °C", "earlier_cycles_that_did_grow_where_the_last_doesn't,_if_ten_or_more": {"125 °C": 38}, "C left in broken ligands by its first dose": [7.5, 12, 14, 8.9, 11, 11, 7.0], "at_175_°C_where_the_cycles_give_no_growth": {"left_on_each_nm2": {"O*": 13, "CN*": 6.9, "CH3C(O)NC*": 0.28, "IrO(Me-amd)*": 0.12}, "most_limiting_step": "None was confirmed. Making 2 O* → O2* ten times faster both ways raises the growth a few cycles later from 0.025 to 0.41, the most of 15 tried that pile up no residue, but that gain fades. Over the last 20 of 200 more cycles the mean growth is 0.033 with that haste, and 0.015 without. No other step was followed so long."}}, "r²SCAN+rVV10": {"outcomes": {"50 to 200 °C": "no growth of Ir, with solid IrO2 favoured", "225 to 350 °C": "self-limited growth", "375 to 650 °C": "unlimited growth, with solid C favoured"}, "°C": [100, 150, 200, 250, 300, 350, 400], "Ir in a cycle": [0.03, 0.024, 0.019, 7.7, 11, 17, 37], "Ir from the precursor alone, with no sink for its carbon": [0.0091, 0.0076, 0.072, 0.11, 0.45, 3.7, 28], "Ir from the precursor alone, if its residues can form solids, and its carbon graphite, with no barrier": [0.0091, 0.008, 0.12, 1.4, 6.5, 52, 450], "atoms a nm² in a cycle with longer doses of Ir(Me-amd)(CO)2": {"325 °C": {"times as long": [1, 10, 100], "Ir": [15, 25, 120]}, "350 °C": {"times as long": [1, 10, 100], "Ir": [17, 42, 290]}}, "still_changing_in_the_last_cycle": "75 and 150 °C", "earlier_cycles_that_did_grow_where_the_last_doesn't,_if_ten_or_more": {"150 °C": 18, "200 °C": 10}, "C left in broken ligands by its first dose": [8.1, 9.5, 15, 13, 7.8, 12, 8.5], "at_200_°C_where_the_cycles_give_no_growth": {"left_on_each_nm2": {"O*": 15, "CN*": 7.7}, "most_limiting_step": "Ir(Me-amd)(CO)2* → Ir(CH3NC(CH3)NCH2)(CO)2* + H*, in the dose and purge of Ir(Me-amd)(CO)2. Its barrier on the bare face is 0.40 eV. Made ten times faster both ways, it raises the growth a few cycles later from 0.018 to 0.17, the most of 16 tried that pile up no residue. Over the last 20 of 200 more cycles the mean growth is 0.17 with that haste, and 0.017 without."}}, "optB88-vdW": {"outcomes": {"50 to 175 °C": "no growth of Ir, with solid IrO2 favoured", "200 °C": "self-limited growth", "225 to 275 °C": "growth; the deposit rises steeply with a longer dose of Ir(Me-amd)(CO)2, to several layers", "300 to 625 °C": "unlimited growth, with solid C favoured", "650 °C": "etching"}, "°C": [100, 150, 200, 250, 300, 350, 400], "Ir in a cycle": [0.0077, 0, 3.8, 14, 64, 170, 410], "Ir from the precursor alone, with no sink for its carbon": [0.03, 0.064, 0.26, 1.4, 19, 120, 400], "Ir from the precursor alone, if its residues can form solids, and its carbon graphite, with no barrier": [0.03, 0.079, 0.9, 8.7, 76, 370, 1100], "atoms a nm² in a cycle with longer doses of Ir(Me-amd)(CO)2": {"200 °C": {"times as long": [1, 10, 100], "Ir": [3.8, 12, 62]}, "225 °C": {"times as long": [1, 10, 100], "Ir": [7.3, 29, 170]}, "250 °C": {"times as long": [1, 10, 100], "Ir": [14, 74, 330]}, "275 °C": {"times as long": [1, 10, 100], "Ir": [30, 180, 690]}}, "still_changing_in_the_last_cycle": "50 to 75 °C", "earlier_cycles_that_did_grow_where_the_last_doesn't,_if_ten_or_more": {"50 °C": 36, "75 °C": 13}, "C left in broken ligands by its first dose": [7.2, 12, 13, 9.6, 10, 10, 5.7], "at_175_°C_where_the_cycles_give_no_growth": {"left_on_each_nm2": {"O*": 10, "CN*": 6.7, "IrO3*": 1.1, "CH3C(O)NC*": 0.27}, "most_limiting_step": "None was confirmed. Making 2 O* → O2* ten times faster both ways raises the growth a few cycles later from -0.0016 to 0.53, the most of 25 tried that pile up no residue, but that gain fades. Over the last 20 of 200 more cycles the mean growth is 0.048 with that haste, and 0.0015 without. No other step was followed so long."}}, "RPBE": {"outcomes": {"50 °C": "etching, with solid IrO2 favoured", "75 to 200 °C": "etching", "225 to 275 °C": "etching, with solid C favoured", "300 to 650 °C": "etching"}, "°C": [100, 150, 200, 250, 300, 350, 400], "Ir in a cycle": [-1.3, -6200000, -5800000, -5500000, -5300000, -5100000, -4900000], "Ir from the precursor alone, with no sink for its carbon": [0, 0.019, 0.15, 0.12, 0.051, 0.049, 0.048], "Ir from the precursor alone, if its residues can form solids, and its carbon graphite, with no barrier": [0, 0.019, 0.22, 0.42, 1.0, 0.14, 0.14], "C left in broken ligands by its first dose": [0.17, 0.79, 1.4, 1.4, 1.7, 1.2, 0.97]}, "rev-vdW-DF2, if every adsorbate crowds every other": {"50 to 325 °C": "no growth of Ir, with solid IrO2 favoured", "350 to 600 °C": "unlimited growth, with solid C favoured", "625 to 650 °C": "etching"}}, "one_simulated_cycle": {"about": "Cycle 9 of rev-vdW-DF2's simulation at 250 °C, on each nm². Only the largest amounts are given.", "doses": [{"dose": "Ir(Me-amd)(CO)2", "gases_given_off_less_taken_up": {"CO(g)": 16, "H2(g)": 15, "Ir(Me-amd)(CO)2(g)": -9.3, "CO2(g)": 6.4, "HCN(g)": 6.1, "CH3CN(g)": 5.4, "CH3NC(CH3)NCH2(g)": 3.1}, "left_after_its_purge": {"C*": 0.94, "CH*": 0.88, "CN*": 0.87, "CHNC(CH3)NC*": 0.73, "CNH*": 0.63}}, {"dose": "O3", "gases_given_off_less_taken_up": {"O2(g)": 1400000, "O3(g)": -950000, "CO2(g)": 2.9, "H2O(g)": 1.3, "CH3CN(g)": 0.65}, "left_after_its_purge": {"O*": 11, "CN*": 2.1, "NO*": 0.2}}]}, "simulated_window_up_to_400_°C": {"rev-vdW-DF2": "200 to 300 °C", "r²SCAN+rVV10": "225 to 350 °C", "optB88-vdW": "200 °C", "RPBE": "none", "agreement": "The functionals disagree on whether there is one.", "rev-vdW-DF2, if every adsorbate crowds every other": "none", "rev-vdW-DF2, if the steps whose tops weren't found have no barrier": "200 to 300 °C", "what the precursor's own deposition leaves of each window if its carbon can also become graphite with no barrier": {"rev-vdW-DF2": "200 °C", "r²SCAN+rVV10": "225 to 250 °C", "optB88-vdW": "200 °C"}, "caveat": "Within rev-vdW-DF2's window, a long dose of the precursor by itself favours solid C. It might go on decomposing on that solid, which the model can't show, so a real window may end far lower.", "solids_within_a_cycle": "At 250 °C rev-vdW-DF2 favours solid C after Ir(Me-amd)(CO)2, by 0.84 eV an atom; and IrO2 after O3, by 1.05 eV an atom. The model keeps such atoms on top, for another dose to remove, so a real film may be less pure, or that solid."}}